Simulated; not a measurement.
{"formula": "CaCr3O(PO4)3", "space_group": "P2_1/m", "property": "magnetic ground state among collinear orders", "method": {"name": "r²SCAN+U (U = 1 eV on Cr)", "program": "dft", "known_error": "On oxides and halides with a U in our tests, it told rightly whether a magnet has a net moment or is an antiferromagnet in 158 of 184, missed measured ordered moments by 0.3 μB on average, and gave an order to 10 of 11 that really have none. Its competing phases and elements may have used any of our builds. Put on one zero, their energies agreed within 0.13 meV per atom in nine of ten, but about one magnetic run in fifty ended in another state."}, "notes": ["The moments are spins alone, and a site's is that within a sphere whose radius is about 0.4 of its atom's shortest bond.", "A label such as Cr1 counts that element's sites, in the structure's order.", "In our tests on oxides, the gap in r²SCAN with a U missed measured ones by 0.5 eV on average, and was about as often too wide as too narrow."], "caution": "Some of these results are doubtful; see the notes after them.", "structure": {"cell": {"a": 7.403, "b": 6.284, "c": 10.218, "beta": 100.57}, "sites": [["Ca", "2e", 0.333, 0.25, 0.8008], ["Cr", "2a", 0, 0, 0], ["Cr", "2e", 0.3595, 0.25, 0.1991], ["Cr", "2e", 0.7713, 0.25, 0.4394], ["P", "2e", 0.2095, 0.25, 0.4829], ["P", "2e", 0.6851, 0.25, 0.1114], ["P", "2e", 0.7397, 0.25, 0.7645], ["O", "2e", 0.0125, 0.25, 0.404], ["O", "2e", 0.1201, 0.25, 0.098], ["O", "2e", 0.3439, 0.25, 0.387], ["O", "2e", 0.4878, 0.25, 0.0327], ["O", "2e", 0.6442, 0.25, 0.2556], ["O", "2e", 0.8008, 0.25, 0.6314], ["O", "2e", 0.9182, 0.25, 0.8746], ["O", "4f", 0.2097, 0.5461, 0.9069], ["O", "4f", 0.248, 0.0599, 0.5805], ["O", "4f", 0.3807, 0.5613, 0.2111]], "relaxed_in": "r²SCAN+U (U = 1 eV on Cr)", "starting_structure": "a calculated one from the Materials Project"}, "values": {"magnetic_order": "ferrimagnetic", "kind_of_order_is_decided_in_this_method": false, "net_moment_μB_per_formula_unit": 3.0, "magnetisation_T": 0.15, "site_moments_μB": {"Cr1": 2.46, "Cr2": [2.35, -2.35], "Cr3": [2.36, -2.36], "O2": [0.04, -0.04]}, "list_of_orders": [{"order": "spins opposed in none of the Cr1–Cr1 pairs at 3.14 Å, all of the Cr1–Cr2 pairs at 3.42 Å, all of the Cr2–Cr3 pairs at 3.55 Å and all of the Cr3–Cr3 pairs at 4.62 Å", "energy_meV_per_magnetic_atom": -1.0}, {"order": "the ground state's order (spins opposed in none of the Cr1–Cr1 pairs at 3.14 Å, half of the Cr1–Cr2 pairs at 3.42 Å, none of the Cr2–Cr3 pairs at 3.55 Å and all of the Cr3–Cr3 pairs at 4.62 Å)", "energy_meV_per_magnetic_atom": -0.9}, {"order": "spins opposed in none of the Cr1–Cr1 pairs at 3.14 Å, all of the Cr1–Cr2 pairs at 3.42 Å, none of the Cr2–Cr3 pairs at 3.55 Å and all of the Cr3–Cr3 pairs at 4.62 Å", "energy_meV_per_magnetic_atom": -0.8}, {"order": "parallel spins", "energy_meV_per_magnetic_atom": 0}, {"order": "spins opposed in all of the Cr1–Cr1 pairs at 3.14 Å, half of the Cr1–Cr2 pairs at 3.42 Å, none of the Cr2–Cr3 pairs at 3.55 Å and all of the Cr3–Cr3 pairs at 4.62 Å", "energy_meV_per_magnetic_atom": 1.8}]}, "ground_state": {"method": "r²SCAN+U", "program": "dft", "energy_above_hull_meV_per_atom": 21}, "notes_on_the_results": {"notes": ["By their coarse meshes of k-points, the list's energies can be several meV off.", "The magnetic order is undecided, since the lowest states are too close to rank with confidence. One of them has opposed spins and no net moment, and the values are for another. Spins are parallel out to 3.14 Å, and opposed in half of the Cr1–Cr2 pairs at 3.42 Å and in none of the Cr2–Cr3 pairs at 3.55 Å.", "This is the lowest state found from 38 collinear starts. The list's distances and energies, per Cr, are from rougher runs with fewer k-points, on the structure relaxed from parallel spins. With the full k-points, and relaxed only where that promised a gain, this state lies 0.9 meV per Cr below parallel spins. Relaxing this order promised next to no gain, so its structure is the one to which the parallel start relaxed. The gap depends on the order: in r²SCAN+U and on the same k-points, another state, with opposed spins and no net moment, has a gap that is 0.51 eV wider. In the rougher runs, an opposed order at −1.0 meV per Cr has a gap in r²SCAN+U that is 0.72 eV wider than parallel spins'. The list leaves out further states, from −0.5 up."]}}